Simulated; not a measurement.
{"formula": "Ca3Pd6In2", "space_group": "Im-3m", "property": "Bader charges", "method": {"name": "r²SCAN, with Bader's analysis of the density", "program": "our DFT code", "known_error": "In our tests on over 100 crystals, our DFT code's and VASP's mean charges of an element differed by 0.01 e in the median, and by about 0.3 e at most, in perchlorates, where our DFT code's match a calculation with all the electrons."}, "notes": ["A Bader charge is not an oxidation state: in a salt it's usually smaller, and in an alloy it also counts how the atoms share the space.", "Our own script averages the atoms' charges, and gives any maximum of the density on a bond between two like atoms of a non-metal or metalloid to those atoms.", "Electrons between the atoms, as in an electride, count as an atom's unless the density has a maximum there."], "structure": {"cell": {"a": 9.738}, "sites": [["Ca", "12e", 0.307, 0, 0], ["Pd", "24h", 0, 0.3342, 0.3342], ["In", "8c", 0.25, 0.25, 0.25]], "relaxed_in": "r²SCAN", "starting_structure": "a calculated one from the Alexandria database"}, "values": {"mean_charges_e": {"Ca": 1.33, "Pd": -0.71, "In": 0.12}, "mean_basin_volumes_Å3": {"Ca": 16.1, "Pd": 21.6, "In": 26.6}}, "ground_state": {"method": "r²SCAN", "program": "our DFT code", "energy_above_hull_meV_per_atom": 19, "magnetic_order": "none"}, "run_times": {"this_property": ["Our DFT code, r²SCAN single point with Bader charges (22 atoms, 6×6×6 k-mesh): 31 s on 4 vCPUs (AMD EPYC)."]}}